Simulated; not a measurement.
{"formula": "LaPdTl", "space_group": "P-62m", "property": "surface energy and work function", "of": {"face": "(1 1 -2 1)", "terminations": ["PdTl, with La at 0.50 Å beneath it as cut", "2 Pd, with 2 La at 0.26 Å beneath it as cut"]}, "method": {"name": "r²SCAN on a slab", "program": "dft", "known_error": "In our r²SCAN tests, work functions were 0.2 eV too low on average and up to 0.7 (37 faces of 16 crystals), and five elements' mean surface energies within 21% of measurement; compounds' are untested."}, "notes": ["The surface stress is rough: in our test on one face of a metal, it went from 0.8 to 1.9 N/m with the mesh and the thickness.", "The cut breaks 11.5 La–Tl (3.34 to 3.49 Å), 8.9 La–Pd (3.14 to 3.26 Å), 6.4 Pd–Tl (2.87 to 3.01 Å) and 3.8 La–La (4.02 Å) bonds per nm², for the two new faces together.", "The slab's two sides differ, so its energy and stress are their means, and any pair of numbers is in the order of the terminations.", "The slab is bare and stoichiometric. A learned potential (PET-OMat) chose its cut and starting positions, from which r²SCAN relaxed it, with its middle held. A reconstruction may have been missed, and no other thickness was tried.", "The values leave out spin–orbit coupling."], "values": {"mean_surface_energy_J_per_m2": 0.89, "work_function_eV": [3.62, 3.2], "mean_tensile_surface_stress_averaged_over_directions_N_per_m": 1.1, "outer_atoms_move_out_from_slab_middle_A": [{"Pd": -0.18, "Tl": 0.06}, {"Pd": -0.33}]}, "structure": {"cell": {"a": 7.977, "c": 4.021}, "sites": [["La", "3f", 0.409, 0, 0], ["Pd", "1a", 0, 0, 0], ["Pd", "2d", "1/3", "2/3", 0.5], ["Tl", "3g", 0.7428, 0, 0.5]], "relaxed_in": "r²SCAN", "starting_structure": "a measured one from the Crystallography Open Database", "slab": {"atoms": 36, "thickness_A": 11.3, "surface_cell": {"a": 8.93, "b": 8.93, "gamma": 101.3}}}, "ground_state": {"method": "r²SCAN", "program": "dft", "energy_above_hull_meV_per_atom": 0, "magnetic_order": "none"}, "notes_on_the_results": {"notes": ["Another cut of this face gives 0.94 J/m², as the mean of its two sides."]}, "run_times": {"this_property": ["The learned potential PET-OMat, first guess at the structure, which DFT may not use (9 atoms): 13 s on 4 vCPUs (AMD EPYC).", "The learned potential PET-OMat, screening and relaxations of candidate slabs, 3 runs (at most 112 atoms): from 44 s (1 face) to 3.5 min (10 faces) on 16 vCPUs (AMD EPYC), summing to 5.0 min.", "r²SCAN relaxation in a fixed cell, 5 runs (cell with vacuum): from 36 s (18 atoms, 45 k-points, 5 steps) to 8.7 min (72 atoms, 15 k-points, 6 steps) on 16 vCPUs (AMD EPYC), summing to 14 min.", "r²SCAN single point, 7 runs: from 26 s (27 atoms, 49 k-points, cell with vacuum) to 7.0 min (72 atoms, 28 k-points, cell with vacuum) on 16 vCPUs (AMD EPYC), summing to 16 min.", "r²SCAN single point, 3 runs (9 atoms): from 44 s (833 k-points) to 2.6 min (1,127 k-points) on 4 vCPUs (AMD EPYC), summing to 5.7 min.", "Together these used 9.6 vCPU-hours.", "These runs were for 5 cuts of its faces together."]}}